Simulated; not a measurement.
{"formula": "Ni3RhGe2", "space_group": "Pmc2_1", "property": "relaxed structure and formation energy", "method": {"name": "r²SCAN", "program": "dft", "known_error": "On alloys and other crystals with few anions or none in our tests, it missed measured formation enthalpies by 0.05 eV per atom and volumes by 1.5% on average. Its competing phases and elements may have used any of our builds. Put on one zero, their energies agreed within 0.13 meV per atom in nine of ten, but about one magnetic run in fifty ended in another state."}, "notes": ["A learned potential took the relaxation's first steps, and DFT finished it. No distortion of lower symmetry was looked for, except any that an order of spins or orbitals brings, so the crystal may be unstable against one.", "The hull is built from a list of measured and predicted phases of these elements, in the same method. Most of those were relaxed by a learned potential and then loosely by DFT, which in a few left the potential's cell as it was.", "In our tests the cohesive energies of 22 transition metals missed by 0.4 eV per atom on average, and a compound carries its elements' errors in proportion.", "The states at the Fermi level are averaged over about 0.1 eV.", "A label such as Ni1 counts that element's sites, in the structure's order.", "The formation energy is relative to ferromagnetic fcc Ni, fcc Rh and diamond Ge."], "structure": {"cell": {"a": 3.703, "b": 7.119, "c": 5.623}, "sites": [["Ni", "2a", 0, 0.0658, 0], ["Ni", "2a", 0, 0.3026, 0.3991], ["Ni", "2b", 0.5, 0.1877, 0.6929], ["Rh", "2b", 0.5, 0.4321, 0.0859], ["Ge", "2a", 0, 0.3718, 0.8033], ["Ge", "2b", 0.5, 0.1224, 0.2858]], "relaxed_in": "r²SCAN", "before_relaxation": {"source": "a calculated one from the Alexandria database", "space_group": "Pmc2_1", "cell": {"a": 3.768, "b": 7.249, "c": 5.599}, "sites": [["Ni", "2a", 0, 0.0601, 0], ["Ni", "2a", 0, 0.3035, 0.3966], ["Ni", "2b", 0.5, 0.186, 0.6967], ["Rh", "2b", 0.5, 0.4376, 0.0877], ["Ge", "2a", 0, 0.3686, 0.8088], ["Ge", "2b", 0.5, 0.1254, 0.2807]]}}, "values": {"formation_energy_eV_per_atom": -0.345, "energy_above_hull_meV_per_atom": 4, "cohesive_energy_eV_per_atom": 4.87, "band_gap_eV": 0.0, "states_at_fermi_level_per_eV_per_atom": 0.31, "unenhanced_sommerfeld_coefficient_mJ_per_K2_per_mol_of_atoms": 0.73, "density_g_per_cm3": 9.51, "volume_Å3_per_atom": 12.35, "magnetic_order": "none", "dimensions_of_bonding": 3, "is_polar": true, "nearest_neighbours_Å": {"Ni–Ge": 2.27, "Rh–Ge": 2.47}, "neighbours": {"Ni1": "5 Ge (1 at 2.44, 2 at 2.48 and 2 at 2.58 Å) and 8 Ni at 2.68 to 2.96 Å", "Ni2": "4 Ge (1 at 2.33, 2 at 2.34 and 1 at 2.38 Å), 4 Ni (2 at 2.61, 1 at 2.68 and 1 at 2.81 Å) and 4 Rh (2 at 2.72 and 2 at 2.85 Å) [distorted cuboctahedron]", "Ni3": "4 Ge (1 at 2.27, 1 at 2.34 and 2 at 2.35 Å), 6 Ni (2 at 2.61, 2 at 2.68 and 2 at 2.80 Å) and 2 Rh at 2.77 and 2.81 Å [distorted cuboctahedron]", "Rh": "5 Ge (1 at 2.47, 2 at 2.48 and 2 at 2.62 Å), 6 Ni at 2.72 to 2.85 Å and 2 Rh at 2.97 Å", "Ge1": "5 Ni at 2.33 to 2.44 Å and 4 Rh (2 at 2.48 and 2 at 2.62 Å)", "Ge2": "8 Ni at 2.27 to 2.58 Å and 1 Rh at 2.47 Å"}, "shortest_distances_of_other_pairs_Å": {"Ge–Ge": 3.31}, "lowest_mixture_of_other_formulas": [{"formula": "Ni3Ge", "space_group": "Pm-3m", "share_of_atoms": 0.667, "formation_energy_eV_per_atom": -0.244, "structure_is_from": "the Materials Project"}, {"formula": "RhGe", "space_group": "Pnma", "share_of_atoms": 0.333, "formation_energy_eV_per_atom": -0.558, "structure_is_from": "the Materials Project"}], "energy_above_that_mixture_meV_per_atom": 4}, "notes_on_the_results": {"notes": ["Another structure of this formula, one from our own calculations in space group P2_1/m, lies 1 meV per atom below the crystal, which counts as a tie, and has nearly the same volume.", "The relaxed crystal is itself among the listed phases, one from Alexandria.", "No lower state came from starting with parallel or opposed spins."]}, "run_times": {"relaxation_and_ground_state": ["The learned potential PET-OMat, first guess at the structure, which DFT may not use (12 atoms): 7 s on 4 vCPUs (Intel Xeon).", "r²SCAN single point, 13 runs: from 11 s (12 atoms, 224 k-points, light settings) to 3.8 min (24 atoms, 135 k-points, spin-polarised, light settings) on 4 vCPUs, summing to 14 min.", "r²SCAN relaxation (12 atoms, 240 k-points, 6 steps): 66 s on 4 vCPUs (Intel Xeon Platinum 8488C).", "r²SCAN single point with band energies (12 atoms, 280 k-points, bands at 270 k-points): 74 s on 4 vCPUs (Intel Xeon 6975P-C).", "Together these used 65 vCPU-minutes."]}}